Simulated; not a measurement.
{"formula": "PbSnSe2", "space_group": "P4/mmm", "property": "orbital make-up of the electronic states", "method": {"name": "r²SCAN+rVV10, with Löwdin's projections of the states", "program": "our DFT code", "known_error": "In our tests on 61 crystals, our DFT code and VASP agreed within 0.05 eV on a centre and 1 point on a share nine times in ten, but another choice of orbitals often changes a share by 10 to 60% of itself, and typically moves a centre by 0.1 eV, or by 0.3 for an early metal's d and 0.7 for a metal's p."}, "notes": ["Our DFT code projects the states on free atoms' orbitals, made orthogonal by Löwdin's method, and our own script averages over energy, so counts and shares are approximate.", "A shell's centre is the mean energy of the middle 80% of its filled states, over all its element's atoms, and its marks are the means around their 10% and 90% points. Its count includes its share of the bonds, so a formally empty shell has one too.", "Energies are from the Fermi level, and states are counted down to −17 eV. A shell may have gaps between its marks, so its centre is a mean and needn't be a level. Weight in a distant band can pull a mark far out, and the centre too.", "Densities of states are of both spins, and are converged to about 5%, except beside narrow peaks and in dips. Those at the Fermi level are averaged over about 0.1 eV, so beside a steep edge they take in its tail.", "The rest of the states lies in shells that aren't named, such as most elements' outer s, or in no orbital, as between the atoms.", "These states are calculated without spin–orbit coupling, which would split Pb 6p, Se 4p and Sn 5p."], "caution": "The crystal's structure or ground state is in some doubt; see the notes after the results.", "values": {"filled_shells": {"Pb 6s": {"electrons_per_atom": 1.9, "centre_eV": -8.05, "lower_mark_eV": -10.3, "upper_mark_eV": -2.1}, "Pb 6p": {"electrons_per_atom": 1.6, "centre_eV": null, "lower_mark_eV": null, "upper_mark_eV": -2.1}, "Sn 5s": {"electrons_per_atom": 1.9, "centre_eV": -6.38, "lower_mark_eV": -8.9, "upper_mark_eV": -1.3}, "Sn 5p": {"electrons_per_atom": 1.7, "centre_eV": null, "lower_mark_eV": null, "upper_mark_eV": -1.6}, "Se 4p": {"electrons_per_atom": 4.5, "centre_eV": -3.26, "lower_mark_eV": -6.5, "upper_mark_eV": -1.4}}, "states_at_the_fermi_level_per_eV_per_atom": 0.01, "mean_states_per_eV_per_atom_in_ranges_from_the_fermi_level": {"−1.5 to 0 eV": 0.29, "−0.3 to 0 eV": 0.013, "0 to 0.3 eV": 0.012, "0 to 1.5 eV": 0.3}, "shares_at_the_fermi_level_percent": {"Sn 5p": 43, "Pb 6p": 18, "Se 4p": 14, "Sn 5s": 7, "the rest": 18}, "states_at_the_fermi_level_per_eV_per_atom_of_its_element": {"Pb 6s": 0.0, "Pb 6p": 0.007, "Sn 5s": 0.003, "Sn 5p": 0.017, "Se 4p": 0.003}}, "structure": {"cell": {"a": 4.291, "c": 6.069}, "sites": [["Pb", "1a", 0, 0, 0], ["Sn", "1d", 0.5, 0.5, 0.5], ["Se", "1b", 0, 0, 0.5], ["Se", "1c", 0.5, 0.5, 0]], "relaxed_in": "r²SCAN+rVV10", "starting_structure": "a calculated one from the Open Quantum Materials Database"}, "ground_state": {"method": "r²SCAN+rVV10", "program": "our DFT code", "energy_above_hull_meV_per_atom": 28, "magnetic_order": "none"}, "notes_on_the_results": {"notes": ["Part of Pb 6p lies far down, among the s bands, which pull its lower mark down to −13.5 eV, and can pull its centre too, which comes out at −4.80 eV, so neither is given as a value.", "Part of Sn 5p lies far down, among the s bands, which pull its lower mark down to −12.4 eV, and can pull its centre too, which comes out at −4.41 eV, so neither is given as a value.", "Within 1.5 eV of the Fermi level the density of states, per eV and atom and averaged over about 0.1 eV, is highest (0.70) at −1.30 eV. Unaveraged, it is under 0.002, as in a gap or a very light band, from about −0.13 to +0.13 eV.", "The remaining notes are on the crystal's structure and ground state.", "The ground state's bands, in r²SCAN+rVV10, touch or overlap only slightly, and that functional can close a real gap."]}, "run_times": {"this_property": ["Our DFT code, r²SCAN+rVV10 single point with density of states (4 atoms, 245 k-points, 2,475-point k-mesh for the density of states): 36 s on 4 vCPUs (Intel Xeon)."]}}